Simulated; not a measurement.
{"title": "Dissociative adsorption, on bare Si(100), with buckled dimers (p(2×2)): Zr(NEtMe)₄ dissociates at its bond to NEtMe", "sort": "dissociative adsorption", "process": "Steps of this sort occur in chemical vapour and atomic layer deposition. These molecules and this surface are one of many combinations that were calculated for comparison, and need not be a working process.", "equation": "Zr(NEtMe)₄ → Zr(NEtMe)₃* + NEtMe*", "notation": "A star marks what is bound to the surface. NEtMe is ethylmethylamido.", "surface": "bare Si(100), with buckled dimers (p(2×2))", "molecules": ["Zr(NEtMe)₄, tetrakis(ethylmethylamido)zirconium (TEMAZ)"], "series": [{"series": "on several surfaces: Zr(NEtMe)₄ dissociates at its bond to NEtMe", "what_changes": "the surface", "here": "bare Si(100), with buckled dimers (p(2×2))"}, {"series": "on bare Si(100), with buckled dimers (p(2×2)): M(NEtMe)₄ dissociates at its bond to NEtMe", "what_changes": "the central atom M", "here": "Zr"}, {"series": "on bare Si(100), with buckled dimers (p(2×2)): ZrL₄ dissociates at its bond to L", "what_changes": "the ligand L", "here": "NEtMe"}], "method": {"slab": "The slab was cut from the bulk crystal, with 7 atomic layers and an H-capped back. The lowest 2 layers and their H are held. The cell has r²SCAN+rVV10's own lattice constants. The p(2×2) buckling stands in for the real face's closely related c(4×2). For this record DFT relaxed all but the 32 held atoms of the slab's 72 (Si₅₆H₁₆), in a periodic cell of 10.87 by 10.87 Å at 90° (1.18 nm²) that is 30 Å high. Any DFT that went into making the slab beforehand, as for its lattice constants, was done in our DFT code, another plane-wave PAW code.", "dft": "Plane-wave PAW DFT in VASP 6.6.1, with a cutoff of 500 eV, a 2×2 mesh of k-points shifted from Γ by 0.5 and 0.5 of a step, Gaussian smearing of 0.01 eV and a dipole correction. Each gas is one molecule in a box, at the same cutoff. The PAW datasets are VASP's C_GW_new, H_GW, N_GW_new, Si and Zr_sv_GW, whose projectors are applied in real space on slabs. Structures were converged on r²SCAN+rVV10's own forces, to 0.03 eV/Å unless a doubt says otherwise, by our optimiser, in which a learned potential only chooses the next point. Each energy is then a single point from a fresh start, with its total moment held at a whole number. Where a closed shell on a slab had orbitals that polarise easily, or a narrow gap, a start with opposed moments was tried too, and a triplet if that won, if the gap was narrow or, in r²SCAN+rVV10, if one atom had filled and empty levels close together. A molecule with a small gap was tried at other total moments. Other methods began from r²SCAN+rVV10's moments, and on a slab kept an open shell's total. The lowest state is given, and that search can miss a lower one. The values in HSE06-D3(BJ), rev-vdW-DF2 and RPBE are such single points on r²SCAN+rVV10's structures, and not those methods' own minima or saddles. RPBE has no dispersion term, so can put a state that dispersion binds, as it does a large adsorbed molecule, far too high. Short launches in RPBE start each run, seed its spins, and print the charges of r²SCAN+rVV10's orbitals, which they then hold still. Their energies and forces, of which VASP can warn, aren't used.", "search": "Paths were searched with the potential PET-MAD (PET-MAD-S 1.6, learned from r²SCAN without spin), with D3(BJ) added. From 8 choices of reacting atoms it relaxed 224 poses with the bonds half made, tried to climb from 44 of them to saddles, and drove the bonds from 20 other starts, and found 4 paths, repeats included. The choices were of these sorts: with the molecule's Zr brought to a Si atom bonded to three Si, and its N to a Si atom bonded to three Si, across the bond between those; with the molecule's Zr brought to a Si atom bonded to three Si, and its N to a Si atom bonded to three Si. A second learned potential made 179 further searches for saddles and relaxed 200 poses of the adsorbed gas. 4 of the lowest paths were then tried in DFT. The record gives one that runs downhill from the gas if there is one, and otherwise the lowest, preferring those without side reactions. Each saddle has a negative curvature in DFT, and was followed down on both sides. A lower path, or another reaction altogether, may exist. Any barrier between the gas and the path's start wasn't searched for in DFT.", "zero_point_terms": "They are harmonic, from the vibrations of 18 atoms at and around the reacting bonds, with all the others held. Each is for r²SCAN+rVV10's own states, and needn't suit a method whose value is between others. None is given for a value whose free molecule isn't wholly among those atoms. DFT's are from central differences of 0.03 Å, which soften the turning of an X–H, so that a free H₂'s or HF's reads up to about 200i cm⁻¹. "}, "known_errors": ["This sort of step missed our check against measurements. Against 2 measured activation energies of water's and methanol's sticking on Si(001), with zero-point terms added, r²SCAN+rVV10 was off by 0.45 eV on average (123% of their mean size), and too low in each. On the same structures the error was 0.27 eV (74%) in HSE06-D3(BJ), 0.33 eV (92%) in rev-vdW-DF2, 0.15 eV (40%) in RPBE. An apparent activation energy of sticking is only a rough measure of the saddle's energy from the gas. No precursor was checked. These checks, and any counts of repeated searches, are from calculations in our DFT code, another code. On our DFT code's structures for 81 cases, VASP's barriers and energies differed from that code's by a mean 0.016 eV in r²SCAN+rVV10 (1.4% of their mean size), by 0.009 eV or less in HSE06-D3(BJ) and RPBE (under 1%), and by 0.031 eV in rev-vdW-DF2 (3%). In the 38 quickest of 64 cases that were repeated whole, r²SCAN+rVV10's values differed by a median 0.013 eV (1%). But three of those searches ended with another path or site, and had values up to fourfold, or 1.5 eV, apart.", "In 97 random steps of this kind, searched with one potential, a second search with twice the tries found a path more than 0.1 eV lower, or one with no barrier, in 16, where barriers averaged 0.9 eV. Three slower ones hadn't ended, and neither search can find a mechanism that wasn't among its routes.", "In our DFT code, a finer k-mesh moved barriers and reaction energies by under 0.01 eV on average (under 1%), and by 0.17 eV at most.", "Energies are electronic ones, extrapolated to no smearing, with no zero-point, thermal or entropy terms and no spin–orbit coupling. They hold for this slab and coverage, and the slab's size wasn't varied for this case."], "doubts": ["Some of these results are doubtful; see the notes after them."], "reacting_bonds": {"site_and_mechanism": "with the molecule's Zr brought to a Si atom bonded to three Si, and its N to a Si atom bonded to three Si, across the bond between those", "bonds_to_form": ["Zr73–Si50", "N76–Si53"], "bonds_to_break": ["Zr73–N76"], "bonds_free_to_break_or_stay": ["Si50–Si53"]}, "outcome": "One saddle was found on the path.", "values": [{"quantity": "barrier", "definition": "The energy of the saddle less that of the path's start.", "eV": {"r²SCAN+rVV10": 0.44, "HSE06-D3(BJ)": 0.37, "rev-vdW-DF2": 0.47, "RPBE": 0.48}}, {"quantity": "saddle's energy from the gas", "definition": "The energy of the saddle less that of the reactants apart. It's negative where the saddle lies below the gas's level.", "eV": {"r²SCAN+rVV10": -3.9, "HSE06-D3(BJ)": -4.13, "rev-vdW-DF2": -3.51, "RPBE": -0.74}, "agreement": "The slab's 3 methods with dispersion agree on the sign, and span 0.62 eV, or 16% of r²SCAN+rVV10's value. RPBE, without dispersion, has the same sign as r²SCAN+rVV10."}, {"quantity": "reverse barrier", "definition": "The energy of the saddle less that of the path's end.", "eV": {"r²SCAN+rVV10": 0.25, "HSE06-D3(BJ)": 0.31, "rev-vdW-DF2": 0.23, "RPBE": 0.17}, "agreement": "The slab's 3 methods with dispersion span 0.08 eV, or 32% of r²SCAN+rVV10's value.", "zero_point_term_to_add_eV": {"r²SCAN+rVV10": 0.0}}, {"quantity": "adsorption energy", "definition": "The energy of the path's start less that of the reactants apart. It's negative where the gas binds. In that state Si53–N76 formed already, though none of the step's bonds has parted. Only places near the reacting sites were searched.", "eV": {"r²SCAN+rVV10": -4.34, "HSE06-D3(BJ)": -4.5, "rev-vdW-DF2": -3.98, "RPBE": -1.22}, "agreement": "The slab's 3 methods with dispersion agree on the sign, and span 0.52 eV, or 12% of r²SCAN+rVV10's value. RPBE, without dispersion, has the same sign as r²SCAN+rVV10."}, {"quantity": "reaction energy", "definition": "The energy of the path's end less that of the reactants apart. It's negative where the step releases energy. The product is the minimum in which this path ends, and may not be the lowest.", "eV": {"r²SCAN+rVV10": -4.15, "HSE06-D3(BJ)": -4.44, "rev-vdW-DF2": -3.74, "RPBE": -0.9}, "agreement": "The slab's 3 methods with dispersion agree on the sign, and span 0.70 eV, or 17% of r²SCAN+rVV10's value. RPBE, without dispersion, has the same sign as r²SCAN+rVV10."}, {"quantity": "reaction energy to the lowest product found", "definition": "The same equation's energy, to the lowest product of a separate search over sites and conformers, which a learned potential proposed and DFT relaxed. No path to that product was calculated. This case's series take this value. Its route or site, before it relaxed: with the molecule's Zr brought to a Si atom bonded to three Si, and its N to a Si atom bonded to three Si. In it Si49 is bonded to N88, Si41, Si48 and Si52; Si50 is bonded to Si41, Si42, Si53 and Zr73; Zr73 is bonded to N100, N112, N76, Si50, C101, Si54, Si53 and Si55; N88 is bonded to C89, C87 and Si49.", "eV": {"r²SCAN+rVV10": -5.31, "HSE06-D3(BJ)": -5.52, "rev-vdW-DF2": -4.82, "RPBE": -1.86}, "agreement": "The slab's 3 methods with dispersion agree on the sign, and span 0.70 eV, or 13% of r²SCAN+rVV10's value. RPBE, without dispersion, has the same sign as r²SCAN+rVV10."}], "notes": ["The first path began above the adsorbed complex, and had its top at -2.92 eV from the reactants apart in r²SCAN+rVV10. So the potential also drove the step's bonds from that complex, and DFT tried the lowest of those paths. This record gives the second path. The first's last energy is -3.10 eV.", "No rate is given, since the barrier or the vibrations that were calculated don't support one.", "HSE06-D3(BJ)'s exact exchange is on VASP's coarser grid (PRECFOCK = Fast). "], "states": {"about": "All of these are r²SCAN+rVV10's, unless a key names another method. An atom's number is its place in the cell, and a bonded neighbour is any atom within about 1.3 times the sum of the covalent radii, which at a saddle can be a mere contact. Energies count from the surface before the step, with any arriving gas far away. An imaginary wavenumber is from DFT's curvature along a direction that the optimiser's model gave, so its size is roughly a lower limit. A slab's gap and edges are those of the whole thin slab at its k-points, surface states and underside included, so they aren't the material's own. Those points omit Γ, so they can overstate even the slab's gap, and serve only to compare states. Where a molecule has no bound empty level, its LUMO is a state of its box. The dipole is the whole cell's, and is positive where its positive end is on top. Bader's charges are left out where their basins were doubtful, and on a slab with covalent bonds between like atoms, where their signs can mislead. Hirshfeld's are on another scale, and are usually several times smaller. ", "in_order": [{"state": "the surface before the step", "is": "a minimum", "lengths_Å": {"Si50–Si53": 2.34}, "bonded_neighbours_Å": {"Si50": "Si53 2.34, Si42 2.38, Si41 2.38", "Si53": "Si45 2.33, Si44 2.33, Si50 2.34"}, "hirshfeld_charges_e": {"Si50": -0.08, "Si53": 0.1}, "gap_eV": {"r²SCAN+rVV10": 0.45, "HSE06-D3(BJ)": 0.8}, "band_edges_from_the_vacuum_eV": {"r²SCAN+rVV10": {"highest_filled": -5.35, "lowest_empty": -4.91}, "HSE06-D3(BJ)": {"highest_filled": -5.5, "lowest_empty": -4.7}}, "dipole_e_Å": -0.22}, {"state": "the arriving gas", "is": "a molecule of ZrC₁₂H₃₂N₄", "lengths_Å": {"Zr73–N76": 2.06}, "bonded_neighbours_Å": {"Zr73": "N88 2.05, N76 2.06, N112 2.07, N100 2.08, C89 2.88", "N76": "C77 1.45, C75 1.45, Zr73 2.06"}, "hirshfeld_charges_e": {"N76": -0.27}, "homo_lumo_gap_eV": {"r²SCAN+rVV10": 3.93, "HSE06-D3(BJ)": 4.72}}, {"state": "the path's start", "is": "a minimum", "energy_eV": -4.34, "lengths_Å": {"Zr73–Si50": 2.96, "N76–Si53": 1.86, "Zr73–N76": 2.41, "Si50–Si53": 2.4}, "bonded_neighbours_Å": {"Si50": "Si41 2.36, Si42 2.36, Si53 2.40, Zr73 2.96", "Si53": "N76 1.86, Si44 2.34, Si45 2.38, Si50 2.40", "Zr73": "N100 2.06, N112 2.08, N88 2.39, N76 2.41, Si50 2.96, Si52 3.24", "N76": "C77 1.48, C75 1.49, Si53 1.86, Zr73 2.41"}, "hirshfeld_charges_e": {"Si50": -0.12, "Si53": 0.09, "N76": -0.17}, "gap_eV": {"r²SCAN+rVV10": 0.66, "HSE06-D3(BJ)": 1.02}, "dipole_e_Å": 0.85, "other_bonds_since_the_reactants": "Si49–N88 and Si52–Zr73 formed"}, {"state": "the saddle", "is": "a saddle", "energy_eV": -3.9, "lengths_Å": {"Zr73–Si50": 2.76, "N76–Si53": 1.8, "Zr73–N76": 3.19, "Si50–Si53": 2.38}, "angles_deg": {"N76–Zr73–Si50": 65, "Si53–Si50–Zr73": 91, "Zr73–N76–Si53": 90, "Si50–Si53–N76": 101}, "bonded_neighbours_Å": {"Si50": "Si42 2.33, Si41 2.37, Si53 2.38, Zr73 2.76", "Si53": "N76 1.80, Si44 2.35, Si50 2.38, Si45 2.38", "Zr73": "N100 2.01, N112 2.06, N88 2.29, C99 2.74, Si50 2.76", "N76": "C77 1.47, C75 1.48, Si53 1.80"}, "hirshfeld_charges_e": {"Si50": -0.14, "Si53": 0.11, "N76": -0.17}, "gap_eV": {"r²SCAN+rVV10": 0.63, "HSE06-D3(BJ)": 0.99}, "dipole_e_Å": 0.89, "other_bonds_since_the_reactants": "Si49–N88 formed"}, {"state": "the path's end", "is": "a minimum", "energy_eV": -4.15, "lengths_Å": {"Zr73–Si50": 2.72, "N76–Si53": 1.76, "Zr73–N76": 4.25, "Si50–Si53": 2.41}, "bonded_neighbours_Å": {"Si50": "Si42 2.36, Si41 2.40, Si53 2.41, Zr73 2.72", "Si53": "N76 1.76, Si44 2.35, Si45 2.38, Si50 2.41", "Zr73": "N100 2.01, N112 2.04, N88 2.27, Si50 2.72, Si41 3.29, C99 2.73, C89 2.78", "N76": "C77 1.45, C75 1.46, Si53 1.76"}, "hirshfeld_charges_e": {"Si50": -0.13, "Si53": 0.13, "N76": -0.17}, "gap_eV": {"r²SCAN+rVV10": 0.6, "HSE06-D3(BJ)": 0.97}, "dipole_e_Å": 0.93, "other_bonds_since_the_reactants": "Si41–Zr73 and Si49–N88 formed"}]}, "structures": {"about": "Positions in Å of the reacting groups and the atoms that hold them, with the vacuum along +z. The slab is periodic in its plane, so two bonded atoms may be printed a cell apart. The minima and saddles are r²SCAN+rVV10's.", "the path's start": "Si41 4.19 6.71 13.63; Si42 6.77 9.36 13.78; Si44 6.67 4.13 13.63; Si45 9.47 6.91 13.80; Si49 3.33 4.90 14.84; Si50 5.85 7.60 15.05; Si52 5.06 3.28 15.13; Si53 7.56 5.94 14.82; Zr73 5.39 5.69 17.27; C74 8.65 6.45 18.78; C75 8.58 6.49 17.27; N76 7.70 5.46 16.62; C77 8.28 4.12 16.84; H78 9.09 5.52 19.15; H79 7.67 6.57 19.24; H80 9.29 7.27 19.11; H81 8.23 7.47 16.94; H82 9.59 6.37 16.85; H83 9.31 4.07 16.46; H84 7.68 3.37 16.33; H85 8.28 3.87 17.90; C86 2.11 4.53 18.80; C87 2.32 4.38 17.30; N88 3.11 5.45 16.62; C89 2.36 6.73 16.68; H90 1.49 3.70 19.14; H91 1.59 5.46 19.06; H92 3.06 4.49 19.34; H93 2.81 3.42 17.10; H94 1.34 4.33 16.81; H95 1.36 6.61 16.23; H96 2.24 7.06 17.71; H97 2.90 7.51 16.14; C98 4.85 9.77 17.86; C99 5.78 8.65 18.34; N100 5.13 7.34 18.48; C101 4.18 7.36 19.58; H102 5.43 10.69 17.72; H103 4.40 9.50 16.90; H104 4.05 9.98 18.57; H105 6.21 8.93 19.32; H106 6.61 8.57 17.64; H107 3.35 8.05 19.39; H108 3.76 6.37 19.76; H109 4.67 7.70 20.51; C110 7.00 4.01 20.95; C111 5.85 4.79 20.32; N112 5.55 4.44 18.93; C113 5.31 3.01 18.82; H114 6.75 2.96 21.10; H115 7.90 4.05 20.32; H116 7.25 4.44 21.92; H117 6.07 5.86 20.37; H118 4.95 4.62 20.93; H119 4.92 2.75 17.83; H120 6.23 2.42 18.95; H121 4.59 2.67 19.58", "the saddle": "Si41 4.19 6.71 13.70; Si42 6.80 9.41 13.71; Si44 6.66 4.12 13.72; Si45 9.46 6.91 13.79; Si49 3.33 4.80 14.86; Si50 5.94 7.65 14.98; Si52 5.07 3.19 15.23; Si53 7.58 5.93 14.88; Zr73 4.75 6.45 17.16; C74 8.54 6.46 18.84; C75 8.53 6.57 17.33; N76 7.75 5.53 16.63; C77 8.36 4.21 16.86; H78 9.05 5.56 19.19; H79 7.52 6.46 19.24; H80 9.07 7.32 19.27; H81 8.12 7.55 17.04; H82 9.57 6.57 16.96; H83 9.40 4.18 16.51; H84 7.79 3.44 16.32; H85 8.35 3.95 17.92; C86 1.84 4.72 18.79; C87 2.44 4.27 17.48; N88 2.80 5.40 16.56; C89 1.64 6.29 16.35; H90 1.82 3.87 19.48; H91 0.81 5.07 18.68; H92 2.43 5.51 19.26; H93 3.36 3.69 17.64; H94 1.74 3.61 16.96; H95 0.82 5.75 15.87; H96 1.27 6.70 17.29; H97 1.92 7.13 15.71; C98 5.13 10.29 17.54; C99 5.09 8.94 18.25; N100 3.92 8.12 17.90; C101 2.67 8.75 18.28; H102 6.05 10.82 17.79; H103 5.09 10.15 16.46; H104 4.29 10.92 17.84; H105 5.13 9.07 19.34; H106 6.01 8.38 17.98; H107 2.26 9.38 17.48; H108 1.92 8.00 18.53; H109 2.81 9.38 19.17; C110 5.85 6.55 21.26; C111 4.72 6.12 20.32; N112 5.14 5.63 19.01; C113 5.75 4.32 19.09; H114 6.57 5.75 21.43; H115 6.39 7.42 20.87; H116 5.43 6.83 22.23; H117 4.04 6.97 20.18; H118 4.14 5.33 20.82; H119 5.95 3.92 18.09; H120 6.70 4.32 19.64; H121 5.07 3.61 19.59", "the path's end": "Si41 4.20 6.72 13.74; Si42 6.79 9.39 13.74; Si44 6.67 4.11 13.75; Si45 9.45 6.90 13.75; Si49 3.33 4.80 14.86; Si50 6.00 7.61 15.07; Si52 5.06 3.16 15.23; Si53 7.67 5.87 14.95; Zr73 4.16 7.12 17.01; C74 8.65 6.42 18.86; C75 8.77 6.48 17.35; N76 8.05 5.44 16.62; C77 8.53 4.10 16.91; H78 8.97 5.45 19.27; H79 7.63 6.60 19.17; H80 9.29 7.19 19.31; H81 8.41 7.46 17.01; H82 9.84 6.45 17.07; H83 9.62 4.01 16.78; H84 8.06 3.37 16.24; H85 8.28 3.80 17.93; C86 1.86 4.73 18.81; C87 2.45 4.29 17.48; N88 2.75 5.41 16.53; C89 1.59 6.30 16.36; H90 1.84 3.87 19.48; H91 0.82 5.07 18.70; H92 2.45 5.52 19.28; H93 3.38 3.74 17.62; H94 1.75 3.60 16.98; H95 0.73 5.77 15.92; H96 1.27 6.73 17.32; H97 1.83 7.11 15.67; C98 4.85 10.90 17.22; C99 4.54 9.63 17.99; N100 3.37 8.89 17.51; C101 2.12 9.57 17.72; H102 5.75 11.38 17.61; H103 5.01 10.68 16.16; H104 4.04 11.63 17.29; H105 4.42 9.85 19.07; H106 5.43 8.97 17.92; H107 2.07 10.52 17.16; H108 1.27 8.97 17.38; H109 1.98 9.81 18.79; C110 5.77 7.43 20.92; C111 4.55 6.99 20.12; N112 4.84 6.43 18.80; C113 5.39 5.09 18.85; H114 6.45 6.60 21.13; H115 6.32 8.21 20.38; H116 5.45 7.85 21.88; H117 3.86 7.83 20.00; H118 4.00 6.23 20.71; H119 5.57 4.70 17.84; H120 6.35 5.05 19.37; H121 4.70 4.40 19.36"}, "notes_on_the_results": {"doubts": ["In the saddle the molecule comes within 2.5 Å of its periodic image, so the values are those of a crowded layer."]}, "run_times": ["search for the step's paths with the learned potential PET-MAD and D3(BJ) (121 atoms): 6,969 s on 16 vCPUs (Intel Xeon).", "first guesses at the step's saddles with the learned potential PET-MAD and D3(BJ) (121 atoms): 499 s on 16 vCPUs (Intel Xeon).", "searches for saddles and their ends with a learned potential, and not DFT, 3 runs (121 atoms): 23 to 699 s each on one shared H100.", "turning groups about their bonds, with no energies: 5 s on 4 vCPUs (AMD EPYC).", "relaxations with a learned potential, and not DFT, 2 runs (121 atoms): 50 to 55 s each on one shared H100.", "checks of the proposed structures with the learned potential PET-MAD and D3(BJ), 2 runs (121 atoms): 25 to 235 s each on 8 vCPUs (AMD EPYC, Intel Xeon).", "r²SCAN+rVV10 relaxation in VASP, with the learned potential PET-MAD choosing the steps, 9 runs (72 to 121 atoms): 471 to 2,345 s each on 32 vCPUs (AMD EPYC, Intel Xeon).", "r²SCAN+rVV10 single point in VASP, after a rough start in RPBE, 15 runs (72 to 121 atoms): 1,069 to 2,288 s each on 32 vCPUs (AMD EPYC, Intel Xeon).", "r²SCAN+rVV10 relaxation of a molecule in VASP, with the learned potential PET-MAD choosing the steps (49 atoms): 4,454 s on 8 vCPUs (AMD EPYC).", "r²SCAN+rVV10 single point of a molecule in VASP, after a rough start in RPBE (49 atoms): 6,164 s on 8 vCPUs (AMD EPYC).", "r²SCAN+rVV10 search for saddles and their ends in VASP, with the learned potential PET-MAD choosing the steps, 2 runs (121 atoms): 1,878 to 11,728 s each on 32 vCPUs (AMD EPYC).", "search for the lowest product with the learned potential PET-MAD and D3(BJ) (121 atoms): 774 s on 16 vCPUs (AMD EPYC).", "rev-vdW-DF2 single point in VASP, after a rough start in RPBE, 8 runs (72 to 121 atoms): 800 to 1,988 s each on 16 vCPUs (AMD EPYC, Intel Xeon).", "RPBE single point in VASP, after a rough start in RPBE, 8 runs (72 to 121 atoms): 628 to 993 s each on 16 vCPUs (AMD EPYC, Intel Xeon).", "HSE06-D3(BJ) single point in VASP, after a rough start in RPBE, 8 runs (72 to 121 atoms): 1,378 to 9,691 s each on 32 vCPUs (AMD EPYC, Intel Xeon).", "rev-vdW-DF2 single point of a molecule in VASP, after a rough start in RPBE (49 atoms): 4,615 s on 8 vCPUs (AMD EPYC).", "RPBE single point of a molecule in VASP, after a rough start in RPBE (49 atoms): 2,104 s on 8 vCPUs (AMD EPYC).", "HSE06-D3(BJ) single point of a molecule in VASP, after a rough start in RPBE (49 atoms): 379 s on 8 vCPUs (AMD EPYC).", "r²SCAN+rVV10 force constants by finite differences in VASP, 7 runs (72 to 121 atoms): 2,842 to 33,475 s each on 32 vCPUs (AMD EPYC, Intel Xeon).", "r²SCAN+rVV10 force constants by finite differences in VASP (49 atoms): 11,311 s on 8 vCPUs (AMD EPYC).", "search for paths from the adsorbed complex with the learned potential PET-MAD and D3(BJ) (121 atoms): 2,967 s on 8 vCPUs (Intel Xeon).", "r²SCAN+rVV10 search for a saddle in VASP, with the learned potential PET-MAD choosing the steps (121 atoms): 1,487 s on 32 vCPUs (Intel Xeon)."]}